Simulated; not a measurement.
{"material": "amorphous SiO₂/largely crystalline HfO₂ with an oxide layer of 50% Al and 50% Sn", "family": "dipole layers between amorphous silica and largely crystalline hafnia", "design": {"dopant": "Al", "codopant": "Sn", "share": 50}, "added_cations_1e14_per_cm2": {"Al": 3.63, "Sn": 3.63}, "method": "Learned potentials made this structure. NEP89 quenched the two films, and PET-MAD relaxed them, and then, with every mass set to 25 u, melted the middle of the stack at 5000 K, held it at 3200 K for 4.5 ps, cooled it to 1400 K in 9 ps and then to 100 K, and relaxed it. r²SCAN at 500 eV (PAW, Γ point, dipole correction) then relaxed it for up to 12 steps, towards 0.12 eV/Å. Atoms tagged 0 stayed where the potentials put them, and those tagged 2 moved as one body. The undoped stacks' and crystalline oxides' values were calculated beforehand in the DFT code, with the same PAW files. A threshold shift is the vacuum step of a blank, which is the same stack with a layer of HfO₂, less this stack's.", "check_against_measurements": "This method missed its check: for six elements, differences between mean shifts were 0.32 V off, where 0.25 was allowed and predicting no change gives 0.44. That supports a large change's direction, and not its size. The other quantities are unchecked. Measured with Al alone, in other stacks: +40 mV for each 10¹⁴/cm² (Suarez-Segovia et al., IEEE Electron Device Letters), and +0.12 V for 0.56 nm of its oxide (Zheng et al., IEEE Transactions on Electron Devices, 2022). No measured shift was compared for Sn.", "limits": "There is no silicon channel, gate metal or fixed charge, and the layer was put at the interface by hand. The potentials have no explicit long-range electrostatics. PET-MAD's energies favour large dipoles more than r²SCAN's do, so it probably exaggerates differences between layers. The slab's free faces can set its gap. The melt's height is fixed by an assumed volume for each oxide, which the added thickness mostly repeats.", "note": "This is one small glass. Its step scatters from glass to glass by 0.6 to 1.2 V, depending on the layer, so only the mean of many is a prediction. A state's shares are as the DFT code divides it among the atoms, and another division would give other shares.", "zero_of_the_shifts": "The blank only adds HfO₂ to HfO₂, which should shift nothing, yet its vacuum step lies 0.26 ± 0.05 V from that of the stack with no layer, for an unknown cause. So the zero of these shifts is unsure by about that much, and those from the blank were mostly more negative than the measured ones.", "threshold_shift_of_all_cells_V": {"mean": 0.034, "standard_error": 0.079, "cells": 118, "mean_from_the_stack_with_no_layer": 0.298}, "r2SCAN": {"vacuum_step_hafnia_less_silica_eV": -0.281, "slab_gap_eV": 2.589, "highest_filled_state_shares": {"Si": 0.0, "O": 0.96, "Hf": 0.04, "Al": 0.0, "Sn": 0.0}, "lowest_empty_state_shares": {"Si": 0.05, "O": 0.54, "Hf": 0.03, "Al": 0.02, "Sn": 0.35}, "threshold_shift_V": -1.124, "largest_force_left_eV_per_angstrom": 0.1, "dopants": {"Al": {"effective_coordination_number": 3.99, "oxygen_bond_angstrom": 1.768, "share_of_its_oxygens_on_Si": 0.14, "share_of_its_oxygens_on_Hf": 0.71}, "Sn": {"effective_coordination_number": 5.27, "oxygen_bond_angstrom": 2.044, "share_of_its_oxygens_on_Si": 0.1, "share_of_its_oxygens_on_Hf": 0.8}}, "Si_O_Si_bridges": 46, "oxygens_on_one_Si": 4, "O_O_bonds": 0}, "structure_from_the_learned_potentials": {"cell_angstrom": [10.5, 10.5, 29.0], "elements": "Si O Si O O Si Si O Si O O O O Si O Si O O O O Si O Si O O Si Si Si O O O O Si O O Si O O O Si O O O Si O Si O O O O O O O Si Si O O O O O O O Si Si Si O Si O O Si O O O Hf O O O Hf Hf O Hf O O O O O O O O O O Hf O O O Hf O O O Hf O O O O O Hf O O O Hf O Hf O Hf Hf O Hf O O O O O Hf Hf O Hf Hf O O O Hf O Hf Hf O O Hf O O O Hf O Hf Hf O Al O Al Sn O Al O Al Sn O Sn O Sn O O O O O O O O", "tags": "0000110001101111111110100001111010101101010011010100110011100000000011001221112122121221222111111121221122212212212212111222111122122112212221111111111111111111111111", "positions_angstrom": [[4.75, 7.036, 8.686], [2.42, 5.132, 5.94], [0.911, 1.338, 6.205], [9.968, 1.146, 5.436], [8.343, 0.628, 12.026], [7.34, 5.651, 9.331], [4.015, 5.354, 6.318], [6.361, 6.863, 8.896], [9.177, 10.267, 5.869], [10.046, 7.992, 9.79], [5.648, 0.815, 11.939], [8.077, 5.046, 8.039], [3.069, 4.332, 10.246], [4.283, 0.694, 11.059], [6.35, 4.613, 10.117], [0.713, 8.55, 12.563], [0.966, 6.184, 14.656], [10.141, 7.336, 12.286], [4.538, 0.812, 9.462], [2.071, 8.823, 9.469], [1.688, 4.675, 9.454], [4.184, 5.686, 7.927], [3.042, 8.438, 10.712], [8.884, 2.545, 8.151], [4.571, 6.675, 5.53], [6.017, 2.934, 6.293], [1.333, 4.062, 6.534], [7.07, 1.397, 11.426], [2.092, 7.892, 11.904], [9.157, 9.349, 18.054], [3.712, 9.738, 11.357], [9.097, 10.41, 7.509], [0.406, 3.668, 11.992], [2.568, 8.235, 5.549], [3.27, 1.88, 11.455], [8.727, 3.839, 7.178], [0.208, 9.927, 11.911], [7.044, 1.26, 9.799], [7.56, 3.459, 6.088], [9.089, 7.412, 11.028], [10.188, 4.301, 6.54], [7.167, 2.948, 11.916], [1.618, 2.688, 5.699], [0.97, 7.788, 8.902], [1.467, 6.258, 9.138], [9.883, 0.739, 11.51], [4.386, 8.223, 7.626], [0.03, 2.093, 12.064], [6.209, 0.022, 7.545], [9.835, 0.754, 9.912], [0.701, 8.116, 7.367], [10.209, 9.089, 5.349], [0.484, 4.127, 10.408], [3.228, 3.493, 11.615], [6.171, 10.5, 5.915], [0.667, 1.459, 7.805], [8.49, 6.046, 10.396], [4.71, 3.921, 12.21], [4.116, 7.364, 10.145], [5.818, 1.536, 5.454], [7.659, 10.104, 5.339], [1.819, 3.884, 8.055], [4.148, 8.184, 6.003], [5.887, 1.155, 8.655], [1.2, 8.951, 6.063], [4.926, 4.071, 5.9], [9.696, 1.158, 8.395], [5.078, 9.391, 5.414], [2.08, 4.131, 16.699], [6.266, 4.258, 11.676], [1.77, 10.483, 6.075], [5.759, 2.565, 7.864], [1.248, 1.856, 17.813], [4.42, 2.479, 23.237], [0.42, 9.483, 21.648], [7.093, 4.306, 20.043], [4.35, 0.639, 19.567], [5.642, 9.364, 19.468], [7.086, 7.729, 22.134], [6.967, 2.492, 18.168], [4.423, 5.978, 23.236], [3.277, 0.73, 23.658], [4.419, 5.929, 17.776], [5.719, 7.728, 23.606], [1.77, 5.981, 18.505], [0.422, 5.981, 21.648], [5.67, 9.482, 21.65], [6.896, 7.764, 19.966], [0.467, 4.229, 23.603], [8.196, 2.479, 21.845], [8.198, 5.979, 21.843], [0.074, 2.597, 16.305], [4.687, 3.761, 15.01], [5.9, 6.205, 14.969], [7.11, 8.936, 14.966], [5.767, 6.036, 19.553], [4.245, 8.656, 14.772], [4.191, 9.264, 17.801], [8.526, 4.229, 23.656], [0.824, 5.87, 16.656], [5.668, 2.48, 21.65], [3.278, 7.73, 23.658], [2.349, 7.294, 16.446], [6.398, 7.737, 17.133], [0.417, 2.478, 21.645], [9.672, 2.478, 23.233], [3.276, 4.23, 23.661], [8.696, 6.764, 14.72], [5.718, 4.228, 23.606], [9.675, 9.478, 23.236], [3.599, 6.109, 13.513], [9.671, 5.978, 23.233], [0.47, 0.73, 23.605], [8.339, 8.117, 16.661], [1.835, 4.229, 22.132], [2.948, 9.48, 21.846], [2.951, 0.583, 18.116], [5.671, 5.979, 21.649], [3.87, 2.618, 17.936], [9.696, 6.855, 17.206], [1.619, 0.683, 19.974], [8.529, 0.731, 23.66], [4.422, 9.48, 23.235], [7.085, 0.729, 22.135], [4.378, 7.652, 19.732], [0.298, 9.602, 19.476], [2.632, 7.496, 14.47], [9.561, 0.855, 19.614], [2.946, 2.48, 21.847], [2.949, 5.978, 21.846], [5.456, 2.376, 19.553], [5.718, 0.731, 23.607], [1.835, 0.729, 22.131], [2.787, 7.745, 18.44], [1.774, 3.811, 19.96], [8.197, 9.48, 21.852], [1.837, 7.729, 22.132], [6.84, 0.648, 19.998], [8.528, 7.726, 23.66], [0.469, 7.731, 23.604], [7.084, 4.229, 22.132], [9.586, 3.526, 18.374], [5.304, 9.563, 16.072], [0.36, 2.452, 19.562], [1.643, 9.52, 17.965], [4.918, 5.108, 13.9], [1.534, 2.052, 15.081], [7.882, 3.998, 18.477], [7.149, 7.339, 13.656], [9.978, 4.426, 15.701], [5.829, 6.117, 16.697], [1.136, 8.795, 14.062], [9.905, 5.508, 14.25], [8.143, 0.765, 18.191], [1.518, 8.055, 19.994], [3.294, 2.66, 15.754], [3.992, 0.758, 16.203], [3.03, 4.422, 18.52], [6.476, 5.458, 12.751], [7.768, 8.045, 11.832], [4.583, 4.275, 19.791], [1.955, 3.804, 12.551], [6.972, 5.32, 17.767], [9.085, 1.354, 16.523], [6.596, 10.162, 17.631], [9.868, 4.534, 12.828]]}, "structure_after_r2SCAN": {"cell_angstrom": [10.5, 10.5, 29.0], "elements": "Si O Si O O Si Si O Si O O O O Si O Si O O O O Si O Si O O Si Si Si O O O O Si O O Si O O O Si O O O Si O Si O O O O O O O Si Si O O O O O O O Si Si Si O Si O O Si O O O Hf O O O Hf Hf O Hf O O O O O O O O O O Hf O O O Hf O O O Hf O O O O O Hf O O O Hf O Hf O Hf Hf O Hf O O O O O Hf Hf O Hf Hf O O O Hf O Hf Hf O O Hf O O O Hf O Hf Hf O Al O Al Sn O Al O Al Sn O Sn O Sn O O O O O O O O", "tags": "0000110001101111111110100001111010101101010011010100110011100000000011001221112122121221222111111121221122212212212212111222111122122112212221111111111111111111111111", "positions_angstrom": [[4.75, 7.036, 8.686], [2.42, 5.132, 5.94], [0.911, 1.338, 6.205], [9.968, 1.146, 5.436], [8.407, 0.576, 12.0], [7.367, 5.669, 9.329], [4.015, 5.354, 6.318], [6.361, 6.863, 8.896], [9.177, 10.267, 5.869], [10.066, 8.011, 9.777], [5.702, 0.792, 11.904], [8.077, 5.046, 8.039], [3.113, 4.364, 10.235], [4.316, 0.701, 11.055], [6.41, 4.595, 10.088], [0.825, 8.505, 12.627], [1.331, 6.081, 14.689], [10.27, 7.298, 12.263], [4.547, 0.8, 9.455], [2.077, 8.816, 9.477], [1.716, 4.676, 9.458], [4.184, 5.686, 7.927], [3.066, 8.448, 10.708], [8.884, 2.545, 8.151], [4.571, 6.675, 5.53], [6.017, 2.934, 6.293], [1.333, 4.062, 6.534], [7.136, 1.345, 11.39], [2.193, 7.86, 11.927], [9.913, 9.086, 18.101], [3.712, 9.76, 11.356], [9.097, 10.41, 7.509], [0.503, 3.623, 12.001], [2.568, 8.235, 5.549], [3.333, 1.909, 11.427], [8.727, 3.839, 7.178], [0.286, 9.886, 11.969], [7.078, 1.218, 9.764], [7.56, 3.459, 6.088], [9.186, 7.388, 11.034], [10.188, 4.301, 6.54], [7.264, 2.894, 11.852], [1.618, 2.688, 5.699], [0.97, 7.788, 8.902], [1.464, 6.254, 9.133], [9.961, 0.688, 11.512], [4.386, 8.223, 7.626], [0.125, 2.044, 12.054], [6.209, 0.022, 7.545], [9.888, 0.725, 9.907], [0.701, 8.116, 7.367], [10.209, 9.089, 5.349], [0.532, 4.107, 10.423], [3.317, 3.52, 11.602], [6.171, 10.5, 5.915], [0.667, 1.459, 7.805], [8.546, 6.054, 10.365], [4.818, 3.904, 12.151], [4.142, 7.382, 10.142], [5.818, 1.536, 5.454], [7.659, 10.104, 5.339], [1.819, 3.884, 8.055], [4.148, 8.184, 6.003], [5.887, 1.155, 8.655], [1.2, 8.951, 6.063], [4.926, 4.071, 5.9], [9.696, 1.158, 8.395], [5.078, 9.391, 5.414], [2.699, 3.912, 16.67], [6.37, 4.21, 11.638], [1.77, 10.483, 6.075], [5.759, 2.565, 7.864], [2.006, 1.612, 17.757], [5.263, 2.213, 23.182], [1.263, 9.217, 21.594], [7.887, 4.036, 19.97], [5.178, 0.432, 19.501], [6.437, 9.083, 19.415], [7.929, 7.463, 22.079], [7.745, 2.197, 18.12], [5.266, 5.712, 23.181], [4.12, 0.464, 23.604], [5.054, 5.7, 17.723], [6.562, 7.462, 23.552], [2.45, 5.748, 18.47], [1.265, 5.715, 21.594], [6.513, 9.216, 21.596], [7.692, 7.493, 19.912], [1.31, 3.963, 23.549], [9.039, 2.213, 21.79], [9.041, 5.714, 21.789], [0.778, 2.341, 16.272], [5.176, 3.638, 14.913], [6.258, 6.11, 14.961], [7.599, 8.766, 14.953], [6.538, 5.788, 19.496], [4.639, 8.547, 14.798], [4.922, 9.058, 17.787], [9.369, 3.964, 23.602], [1.382, 5.643, 16.689], [6.51, 2.215, 21.595], [4.121, 7.464, 23.603], [2.863, 7.098, 16.416], [7.07, 7.389, 17.187], [1.26, 2.212, 21.591], [10.515, 2.212, 23.178], [4.119, 3.964, 23.606], [9.044, 6.541, 14.796], [6.561, 3.962, 23.551], [10.517, 9.213, 23.182], [3.885, 6.069, 13.537], [10.514, 5.712, 23.179], [1.313, 0.465, 23.551], [8.908, 7.965, 16.687], [2.678, 3.964, 22.078], [3.791, 9.214, 21.792], [3.695, 0.36, 18.138], [6.513, 5.713, 21.594], [4.601, 2.422, 17.87], [10.236, 6.621, 17.184], [2.435, 0.447, 19.923], [9.371, 0.466, 23.606], [5.265, 9.214, 23.18], [7.928, 0.464, 22.08], [5.163, 7.389, 19.659], [1.078, 9.346, 19.452], [2.932, 7.472, 14.47], [10.371, 0.623, 19.584], [3.788, 2.214, 21.793], [3.792, 5.713, 21.792], [6.242, 2.174, 19.511], [6.561, 0.465, 23.553], [2.678, 0.463, 22.077], [3.524, 7.485, 18.378], [2.566, 3.56, 19.918], [9.04, 9.214, 21.798], [2.68, 7.464, 22.078], [7.66, 0.348, 19.924], [9.371, 7.461, 23.605], [1.312, 7.465, 23.55], [7.927, 3.964, 22.078], [10.358, 3.29, 18.327], [5.865, 9.39, 16.006], [1.14, 2.21, 19.52], [2.399, 9.293, 17.931], [5.209, 5.073, 13.916], [2.213, 1.828, 14.999], [8.633, 3.725, 18.384], [7.526, 7.173, 13.7], [10.56, 4.16, 15.723], [6.468, 5.824, 16.654], [1.293, 8.704, 14.121], [10.286, 5.315, 14.38], [8.915, 0.469, 18.187], [2.332, 7.808, 19.945], [3.922, 2.451, 15.759], [4.696, 0.585, 16.153], [3.749, 4.21, 18.464], [6.67, 5.381, 12.71], [7.898, 7.987, 11.889], [5.344, 4.045, 19.728], [2.047, 3.808, 12.544], [7.588, 4.933, 17.658], [9.844, 1.053, 16.508], [7.428, 9.785, 17.524], [10.008, 4.476, 12.896]]}, "run_times": ["melt and quench of 2 cells with the learned potential PET-MAD, 64 runs (166 atoms): 2,218 to 4,771 s each on 4 vCPUs (AMD EPYC, Intel Xeon).", "r²SCAN relaxation, 128 runs (166 atoms): 93 to 1,556 s each on 16 vCPUs (AMD EPYC, Intel Xeon).", "HSE06 single point, 4 runs (166 atoms): 420 to 564 s each on 16 vCPUs (AMD EPYC)."]}